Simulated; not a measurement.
{"material": "P6₃/mmc C(0001) on Pm-3m TiRu(111)", "family": "joints between two conductors", "design": {"substrate": "TiRu", "film": "C P6_3/mmc", "fit": 1}, "method": "One abrupt interface between two stoichiometric slabs in vacuum, at 0 K, with the film strained to the substrate. Indices are on the axes of each space group's standard setting. Each crystal was relaxed beforehand in r²SCAN+rVV10 in VASP. The learned potential PET-MAD ranked its faces and endings, and with D3 chose the arrangement, and but for magnetic metals and some other magnets set the film's thinning and inner displacements and each slab's far face, which DFT holds as they are. r²SCAN+rVV10 in our DFT code (PAW, 480 eV, dipole correction) relaxed up to 6 Å on each side of the interface, and the same atoms of each slab alone, for up to three pairs of endings. The values are those of the pair with the highest work of separation less the cost of its two cuts, which is the potential's less what the bare slabs gain in DFT.", "check_against_measurements": {"summary": "The works were compared with published values for 30 pairs. The 6 pairs of solid elements, whose values rest on estimated surface energies, were 0.27 J/m² off (root mean square), but the 24 of a metal on a carbide, nitride or boride, mostly measured as liquid drops and then raised by 28% (the median by which the solid metals' calculated surface energies exceed their liquids' measured surface tensions), were 1.3 J/m² too high on average, and their differences hardly beat predicting none (1.15 against 1.26 J/m²). The work functions of 41 faces, nearly all of elements, were 0.31 eV off, and 0.11 eV too low on average. Works between other compounds, and the distance, are unchecked. About a fifth of the library was added after this comparison: most of its magnets, ordered alloys and semimetals, every crystal of over 24 atoms, and those with Pr, Nd or a noble gas.", "properties": {"work of separation": {"bar": "missed, with an error in a change of 1.18 J/m², against a bar of 0.45 and 1.44 for predicting no change", "least_change_taken_as_resolved": "1.45 J/m²"}, "contact potential": {"bar": "missed, with an error in a change of 0.41 eV, against a bar of 0.30 and 0.82 for predicting no change", "least_change_taken_as_resolved": "0.45 eV"}}}, "warnings": ["Nothing tests how far the two crystals would react in time, or whether this interface could be grown. Other faces, endings or oxygen contents can give very different values."], "caution": "Some of these results are doubtful; see the notes after them.", "substrate": {"formula": "TiRu", "space_group": "Pm-3m", "lattice_lengths_A": [3.064, 3.064, 3.064], "face": "(111)", "cells_in_the_ending": 1, "outer_planes_before_relaxing": "Ru, Ti at 0.9 Å, Ru at 1.8 Å, Ti at 2.7 Å", "on_the_relaxed_bare_face": "each element's outermost atom lies at a depth of 0.0 Å for Ru and 0.7 Å for Ti", "bare_work_function_eV": 4.24}, "film": {"formula": "C", "space_group": "P6_3/mmc", "lattice_lengths_A": [2.456, 2.456, 6.64], "face": "(0001)", "cells_in_the_ending": 1, "outer_planes_before_relaxing": "C₂, C₂ at 3.3 Å", "note": "The lattice lengths are the unstrained crystal's, and the bare levels the strained film's.", "bare_work_function_eV": 4.45}, "fit": "3 cells of C(0001) on 1 of TiRu(111), with [01-10] along [10-1], in 16.3 Å² and 38 atoms; the film is strained by +1.8% and +1.8% in the plane and +0.4% along its normal", "values": {"work_of_separation_J_per_m2": 1.39, "shortest_distance_across_A": 2.25, "contact_potential_eV": 0.21}, "standard_errors": {"contact_potential_eV": 0.11}, "definitions": {"work_of_separation_J_per_m2": "The energy to part the interface into two relaxed slabs, with the film still strained.", "shortest_distance_across_A": "The shortest distance between an atom of the substrate and one of the film.", "contact_potential_eV": "The film's work function less the substrate's, on the bare faces that join.", "standard_errors": "Rough allowances for tied endings, a field in a slab, charge in r²SCAN's bands or a semimetal's gap on the k-mesh. They aren't statistical, and leave out the method's own error."}, "search": ["the learned potential PET-MAD, with D3's dispersion, relaxed 32 placings of 2 pairs of endings, and has a work of separation of 1.26 J/m² for this one", "TiRu ends, before relaxing and in one cell of its face, in Ru, Ti at 0.9 Å, Ru at 1.8 Å, Ti at 2.7 Å", "C ends, before relaxing and in one cell of its face, in C₂, C₂ at 3.3 Å"], "other_endings": ["in the same DFT with TiRu ending in Ti, Ru at 0.9 Å, Ti at 1.8 Å, Ru at 2.7 Å, which ranks 0.22 J/m² behind: contact potential +0.95 eV and work of separation 1.20 J/m², with a bare work function of 3.50 eV for TiRu and C–Ti nearest across (its joined cell's furthest atom, of C, moved 0.15 Å)"], "bonding": "shortest distance across 2.25 Å (C–Ru, the film's atom first); contacts within 1.17 times their covalent radii and 0.7 Å of both atoms' shortest: C–Ru 24.6 per nm² at 2.25–2.47 Å", "structure": {"cell_A": [[4.333, 0.0, 0.0], [-2.166, 3.752, 0.0], [0.0, 0.0, 38.4]], "symbols": "Ti Ru Ti Ru Ti Ru Ti Ru Ti Ru Ti Ru Ti Ru C C C C C C C C C C C C C C C C C C C C C C C C", "substrate_atoms": 14, "positions_from_the_learned_potential_A": [[0.0, 2.5, 7.4], [2.17, 1.25, 8.25], [0.0, 0.0, 8.95], [-0.0, 2.5, 9.9], [2.17, 1.25, 10.76], [2.17, 3.75, 11.67], [0.0, 2.5, 12.55], [2.17, 1.25, 13.44], [-0.0, 0.0, 14.32], [0.0, 2.5, 15.2], [2.16, 1.25, 16.08], [2.17, 3.74, 16.91], [-0.0, 2.55, 17.85], [2.17, 1.21, 18.58], [0.79, 1.8, 31.0], [0.07, 0.55, 31.0], [0.83, 1.81, 27.47], [-0.62, 1.81, 27.47], [0.8, 1.81, 23.98], [0.08, 0.56, 23.98], [0.75, 1.79, 20.55], [-0.72, 1.79, 20.55], [-1.37, 3.05, 31.0], [2.24, 1.8, 31.0], [-1.34, 3.06, 27.47], [1.55, 3.06, 27.47], [-1.36, 3.06, 23.98], [2.25, 1.81, 23.98], [-1.44, 3.03, 20.68], [1.47, 3.03, 20.68], [2.96, 0.55, 31.0], [0.07, 3.05, 31.0], [2.99, 0.56, 27.47], [1.55, 0.56, 27.47], [2.97, 0.56, 23.98], [0.08, 3.06, 23.98], [2.91, 0.52, 20.63], [1.46, 0.52, 20.63]], "relaxed_positions_A": [[0.0, 2.5, 7.4], [2.17, 1.25, 8.25], [0.0, 0.0, 8.95], [-0.0, 2.5, 9.9], [2.17, 1.25, 10.76], [2.17, 3.75, 11.67], [0.0, 2.5, 12.55], [2.17, 1.25, 13.44], [-0.0, -0.0, 14.31], [-0.0, 2.5, 15.22], [2.17, 1.25, 16.05], [2.16, 3.75, 16.91], [-0.01, 2.51, 17.84], [2.16, 1.25, 18.61], [0.75, 1.73, 30.86], [0.03, 0.48, 30.86], [0.78, 1.74, 27.33], [-0.66, 1.74, 27.33], [0.82, 1.83, 23.95], [0.1, 0.58, 23.95], [0.71, 1.79, 20.54], [-0.74, 1.79, 20.54], [-1.42, 2.98, 30.86], [2.19, 1.73, 30.86], [-1.38, 2.99, 27.33], [1.5, 2.99, 27.33], [-1.35, 3.08, 23.95], [2.26, 1.83, 23.95], [-1.47, 3.04, 20.65], [1.44, 3.04, 20.65], [2.92, 0.48, 30.86], [0.03, 2.98, 30.86], [2.95, 0.49, 27.33], [1.5, 0.49, 27.33], [2.98, 0.58, 23.95], [0.09, 3.08, 23.95], [2.88, 0.53, 20.62], [1.42, 0.53, 20.62]], "largest_force_eV_per_A": 0.047}, "notes_on_the_results": {"warnings": ["C has few states at its Fermi level, which its faces, strain or doping can therefore move, and it's calculated without spin–orbit coupling. On this k-mesh its slab shows a gap of 0.22 eV, within which that level is unsure, and the standard errors allow half of it."]}, "run_times": ["structure search with the learned potential PET-MAD and D3 (38 atoms): 124 s on 16 vCPUs (AMD EPYC).", "r²SCAN+rVV10 relaxation of a slab in our DFT code, 5 runs (14 to 38 atoms): 23 to 38 s each on 16 vCPUs (AMD EPYC, Intel Xeon).", "r²SCAN+rVV10 single point of a slab in our DFT code, 5 runs (14 to 38 atoms): 47 to 166 s each on 16 vCPUs (AMD EPYC, Intel Xeon)."]}